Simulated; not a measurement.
{"formula": "CuSO4·3H2O", "space_group": "Cc", "property": "magnetic ground state among collinear orders", "method": {"name": "r²SCAN+U (U = 3 eV on Cu)", "program": "dft", "known_error": "It can choose the wrong order, or give one to a crystal that really has none, and on three antiferromagnets of divalent Cu in our tests, r²SCAN with a U made the strongest coupling 1.3 to 1.9 times the measured one. Its competing phases and elements may have used any of our builds. Put on one zero, their energies agreed within 0.13 meV per atom in nine of ten, but about one magnetic run in fifty ended in another state."}, "notes": ["The moments are spins alone, and a site's is that within a sphere whose radius is about 0.4 of its atom's shortest bond.", "A label such as O6 counts that element's sites, in the structure's order.", "In our tests on ten oxides and oxychlorides of divalent Cu, the gap in r²SCAN with a U missed measured ones by 0.4 eV on average, and was from 1.0 too narrow to 0.4 too wide."], "caution": "Some of these results are doubtful; see the notes after them.", "structure": {"cell": {"a": 5.518, "b": 13.041, "c": 7.368, "beta": 95.93}, "sites": [["Cu", "4a", 0, 0.1343, 0], ["H", "4a", 0.0585, 0.333, 0.5277], ["H", "4a", 0.0837, 0.1029, 0.3503], ["H", "4a", 0.1974, 0.3101, 0.723], ["H", "4a", 0.2371, 0.1969, 0.2868], ["H", "4a", 0.3461, 0.0829, 0.7903], ["H", "4a", 0.381, 0.0288, 0.9837], ["S", "4a", 0.2399, 0.3864, 0.0827], ["O", "4a", 0.0208, 0.4454, 0.1172], ["O", "4a", 0.1713, 0.1297, 0.2504], ["O", "4a", 0.179, 0.3039, 0.9492], ["O", "4a", 0.211, 0.3065, 0.5905], ["O", "4a", 0.3121, 0.0909, 0.9182], ["O", "4a", 0.3373, 0.3343, 0.2566], ["O", "4a", 0.4258, 0.4551, 0.0181]], "relaxed_in": "r²SCAN+U (U = 3 eV on Cu)", "starting_structure": "a measured one from the Crystallography Open Database"}, "values": {"magnetic_order": "ferromagnetic", "kind_of_order_is_decided_in_this_method": false, "net_moment_μB_per_formula_unit": 1.0, "magnetisation_T": 0.088, "site_moments_μB": {"Cu": 0.77, "O6": 0.04}, "list_of_orders": [{"order": "spins opposed in half of the Cu–Cu pairs at 5.08 Å, half at 5.31 Å and all at 7.08 Å", "energy_meV_per_magnetic_atom": -0.2}, {"order": "spins opposed in half of the Cu–Cu pairs at 5.08 Å, half at 5.31 Å and none at 7.08 Å", "energy_meV_per_magnetic_atom": -0.2}, {"order": "spins opposed in half of the Cu–Cu pairs at 5.08 Å, all at 5.31 Å and half at 7.08 Å", "energy_meV_per_magnetic_atom": -0.1}, {"order": "spins opposed in half of the Cu–Cu pairs at 5.08 Å, none at 5.31 Å and half at 7.08 Å", "energy_meV_per_magnetic_atom": -0.1}, {"order": "spins opposed in all of the Cu–Cu pairs at 5.08 Å, none at 5.31 Å and all at 7.08 Å", "energy_meV_per_magnetic_atom": 0.0}, {"order": "parallel spins", "energy_meV_per_magnetic_atom": 0}]}, "ground_state": {"method": "r²SCAN+U", "program": "dft", "energy_above_hull_meV_per_atom": 0}, "notes_on_the_results": {"notes": ["By their coarse meshes of k-points, the list's energies can be several meV off.", "The lowest orders that were compared lie within 1 meV per magnetic atom of each other, so in this method the crystal would order only below about 10 K, if at all, unless other pairs of spins couple more strongly.", "The magnetic order is undecided, since the lowest states are too close to rank with confidence. One of them has opposed spins and no net moment, and the values are for another.", "No state is clearly lower than this one, of those found from 11 collinear starts. The list's distances and energies, per Cu, are from rougher runs with fewer k-points, on the structure relaxed from parallel spins. With the full k-points, and relaxed only where that promised a gain, the best other state lies 0.2 meV per Cu lower. That is so slight that parallel spins are shown by convention. The gap depends on the order: in r²SCAN+U and on the same k-points, another state, with opposed spins and no net moment, has a gap that is 0.11 eV wider. The list leaves out further states, from 0.0 up.", "The electrons with a U may settle in several states, and this is the lowest that a search found in this cell."]}}